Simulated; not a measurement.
{"formula": "Cu2HgGeSeS3", "space_group": "Cm", "property": "point defect", "of": {"defect": "Se vacancy"}, "method": {"name": "DD-RSH-CAM supercell at one k-point, with the atoms held where r²SCAN left them after a search in PBEsol, and corrected for its size", "program": "VASP 6.6.1, with our DFT code for the band gap and the permittivities, and pydefect 0.10.1 for the correction", "known_error": "Seven anion vacancies' levels were 0.2 eV from measured ones on average."}, "notes": ["Charges from +2 to −2 were calculated, in a supercell of 48 atoms whose images lie 10.3 Å apart. There, at one mean-value k-point, away from Γ, VASP relaxed 15 defect structures with PBEsol, and then, with r²SCAN, the best at each charge that the defect held. A relaxation stops, often at its first step in the second functional, once it is predicted to gain under 4 meV more in the first or 8 meV in the second, and that gain is counted. One that runs out of steps may have up to 50 meV left. The size correction (after Kumagai and Oba) uses a static permittivity of 12.9 to 16.3 by axis, from our DFT code's perturbation theory with r²SCAN. That functional gives this crystal a direct gap of only 0.24 eV, so the permittivity is a rough one, from a coarse k-mesh that avoids the points of high symmetry.", "Only the nearest neighbours are listed, so longer bonds may be left out.", "The remaining notes are on the crystal's structure and ground state.", "r²SCAN puts Cu's and Ag's filled d levels too high, so such a compound's gap is typically 0.6 to 1.1 eV too narrow, and can close."], "caution": "Some of these results are doubtful; see the notes after them.", "values": {"host_band_gap_eV": 1.26, "stable_charges": [0, -1], "transition_levels": [{"charges": "0/-1", "above_valence_band_eV": 1.25, "below_conduction_band_eV": 0.01}]}, "structure": {"cell": {"a": 7.894, "b": 7.877, "c": 6.596, "beta": 126.21}, "sites": [["Cu", "4b", 0, 0.2351, 0], ["Hg", "2a", 0.4911, 0, 0.4839], ["Ge", "2a", 0.9815, 0, 0.4806], ["Se", "2a", 0.3548, 0, 0.7649], ["S", "2a", 0.8938, 0, 0.7505], ["S", "4b", 0.3546, 0.2751, 0.2156]], "relaxed_in": "r²SCAN", "starting_structure": "a calculated one from the Open Quantum Materials Database"}, "ground_state": {"method": "r²SCAN", "program": "our DFT code", "energy_above_hull_meV_per_atom": 24, "magnetic_order": "none"}, "notes_on_the_results": {"notes": ["Those differ slightly, which adds to the error of any difference between the runs, and can by itself fail a check.", "VASP then ran DD-RSH-CAM on three of the defect's structures and on the perfect cell, with the atoms held. Those are the states that were stable in r²SCAN or might become so, and the hybrid hasn't tested any other charge. The valence-band top is the perfect cell's highest level, moved by r²SCAN's step from its k-point to the true top, and the gap of 1.3 eV is DD-RSH-CAM's by our DFT code. These values leave out spin–orbit coupling, which hardly changes the ground state's gap. DD-RSH-CAM's share of exact exchange falls from 100% at short range to 8% at long range, which is the inverse of the crystal's electronic permittivity, and is half way between at 0.4 Å. In our tests DD-RSH-CAM gives Cu₂O its measured gap, but makes those of CuCl, CuBr and CuI 0.5 to 0.8 eV too wide.", "As the Fermi level rises through the gap, the defect's charge goes from 0 to −1. (0/−1) lies 1.25 eV above the valence-band top and 0.01 eV below the conduction-band bottom. No positive state was found to be stable in the gap.", "Counting from the valence-band top, the study from r²SCAN's energies, in HSE06's gap of 0.9 eV, has (0/−2) at 0.91 eV. That puts (0/−2) 0.03 eV below HSE06's conduction-band bottom.", "At a charge of 0, one Hg atom nearby moves 1.1 Å towards the site, and then has 1 Ge at 2.68 Å and 3 S at 2.78 to 3.17 Å. At a charge of −1, with one unpaired electron and 43% of the atoms' spin on one Hg and one Ge, one Hg atom nearby moves 1.8 Å towards the site, and then has 2 Cu at 2.81 to 2.86 Å, 1 Ge at 2.84 Å and 2 S at 3.25 to 3.42 Å.", "The level (0/−1) lies so near the conduction-band bottom that the charge −1 may not be stable."]}, "run_times": {"this_property": ["Our DFT code, r²SCAN DFPT permittivity and Born charges with their ground state (8 atoms, 245 k-points, 11×11×11 k-mesh for the density and further k-points of its own for the field's response): 2.0 min on 16 vCPUs (AMD EPYC).", "Our DFT code, RPA@r²SCAN dielectric matrix at one q-point with its ground state (8 atoms, 4 k-points, 690 empty bands, 150 eV screening cutoff): 17 s on 16 vCPUs (AMD EPYC).", "Our DFT code, DD-RSH-CAM single point (8 atoms, 100 k-points): 81 s on 16 vCPUs (AMD EPYC).", "Our DFT code, DD-RSH-CAM's screened stand-in single point with band energies (8 atoms, 100 k-points, bands at 3 k-points): 2.0 min on 16 vCPUs (AMD EPYC).", "Our DFT code, r²SCAN single point (8 atoms, 60 k-points): 10 s on 4 vCPUs (AMD EPYC).", "Our DFT code, HSE06 single point with band energies, 2 runs (8 atoms, 100 k-points): 84 s (bands at 3 k-points) and 1.8 min (bands at 5 k-points) on 16 vCPUs (AMD EPYC).", "Our DFT code, HSE06 single point (8 atoms, 100 k-points): 56 s on 16 vCPUs (AMD EPYC).", "Our DFT code, r²SCAN single point with band energies (8 atoms, 128 k-points, bands at 4 k-points): 15 s on 4 vCPUs (AMD EPYC).", "Our DFT code, r²SCAN DFPT permittivity and Born charges with their ground state (8 atoms, 60 k-points): 2.8 min on 16 vCPUs (AMD EPYC).", "Our DFT code, r²SCAN DFPT Γ-point phonons with their ground state (8 atoms, 60 k-points): 13 min on 16 vCPUs (AMD EPYC).", "pydefect, finite-size charge corrections, 16 runs: 2 to 3 s each on 4 vCPUs (AMD EPYC), summing to 33 s.", "Its runs, timed or not, include those on the perfect crystal, and the semilocal search for the defect's structures."]}}